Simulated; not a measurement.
{"formula": "RbAgUSe3", "space_group": "Cmcm", "property": "refractive index and optical absorption", "method": {"name": "r²SCAN+rVV10 by independent particles, moved to HSE06's gap, without excitons, local fields, phonons or spin–orbit coupling", "program": "dft", "known_error": "In our test on PbTe, whose gap spin–orbit coupling nearly closes, this method falsely made it a solar cell of 28% efficiency."}, "notes": ["Spin–orbit coupling, which is left out, splits a partly filled f shell, and may change the gap and this spectrum markedly.", "The onsets share the error of HSE06's gap. We have no test on such magnets, and in our tests on four magnetic dioxides of actinides HSE06 missed the measured gap by 0.3 eV on average.", "The remaining notes are on the crystal's structure and ground state.", "A partly filled 5f shell has several states in r²SCAN, and a calculation can end in one that is up to 0.1 eV per atom above the lowest, with another gap and another ranking of the magnetic orders.", "The ground state's moments on uranium are the spins alone, without the orbital moments that spin–orbit coupling brings. The real moments on uranium, and their order, may be quite different, or they may vanish.", "r²SCAN puts the filled 5f levels of uranium too high and the empty ones too low, so the real gap may be much wider than r²SCAN's.", "With spin–orbit coupling a gap in r²SCAN+rVV10 is usually too narrow, so it needn't be nearer the real one than the gap without.", "r²SCAN+rVV10 can choose the wrong magnetic order, or give one to a crystal that really has none."], "caution": "Some of these results are doubtful; see the notes after them.", "structure": {"cell": {"a": 4.262, "b": 14.759, "c": 10.844}, "sites": [["Rb", "4c", 0, 0.2536, 0.25], ["Ag", "4c", 0, 0.5424, 0.25], ["U", "4a", 0, 0, 0], ["Se", "4c", 0, 0.9352, 0.25], ["Se", "8f", 0, 0.3731, 0.5408]], "relaxed_in": "r²SCAN+rVV10", "starting_structure": "a measured one from the Crystallography Open Database"}, "values": {"refractive_index_at_long_wavelengths": 2.4, "electronic_permittivity": 5.75, "refractive_index_at_589_nm": 2.64, "refractive_index_at_589_nm_by_polarisation": {"along a": 2.82, "along b": 2.35, "along c": 2.73}, "birefringence_at_long_wavelengths": 0.268, "birefringence_at_589_nm": 0.466, "abbe_number": null, "onset_of_direct_absorption_at_1_per_μm_eV": 2.22, "onset_above_band_gap_eV": 0.35, "onset_of_direct_absorption_at_10_per_μm_eV": 2.56, "direct_absorption_at_589_nm_per_μm": 0.06, "efficiency_of_an_ideal_solar_cell_0.5_μm_thick_by_direct_absorption_percent": 14.7}, "ground_state": {"method": "r²SCAN+rVV10", "program": "dft", "energy_above_hull_meV_per_atom": 0, "magnetic_order": "ferromagnetic", "kind_of_order_is_decided_in_this_method": false}, "notes_on_the_results": {"notes": ["Spin–orbit coupling takes much of r²SCAN+rVV10's gap, so this spectrum, which lacks it, may be far from the real one.", "Every transition is moved up by 1.53 eV, which makes the least direct gap 2.04 eV, as in HSE06. The band gap in HSE06 is 1.87 eV, and without phonons nothing is absorbed between the two.", "The transition across r²SCAN+rVV10's least direct gap, at Γ, is forbidden or nearly so: its Kane energy 2|p|²/m is under 0.01 eV. The first transition at that point whose mean Kane energy is 1 eV or more lies 1.67 eV higher.", "Some polarisation reaches 1 per μm at 2.21 eV, and at 2.49 eV all of them do, a spread of 0.28 eV. By axis, it is first reached at 2.21 eV along a, 2.49 eV along b and 2.22 eV along c.", "Up to 9 eV, the mean ε₂, smoothed, has peaks of 1.7 at 2.6 eV, 3.0 at 3.4 eV, 7.0 at 6.0 eV and 5.6 at 8.1 eV.", "Light of 589 nm lies above the direct gap, so the index there is the real part of a complex one, which we haven't tested and which can change fast with the wavelength. The mean index rises by 0.2255 from 656 to 486 nm, for an Abbe number of 7.3, which doesn't count, since the crystal absorbs at or near those wavelengths.", "Sunlight (AM1.5G) offers 17.8 mA/cm² above the band gap of 1.87 eV, of which a film 500 nm thick on a mirror, with no reflection at its front, absorbs 10.3 by direct transitions. With only the radiative loss of a perfect absorber with that gap, a film's efficiency would be 14.7%. That is as uncertain as the absorption near the edge.", "The shift exceeds the gap that it corrects, so the strength of the absorption near the edge is uncertain. Where that absorption is strong, the index is uncertain too, even at long wavelengths. In a magnet one shift for all transitions is crude, and those within an ion's own shell, which colour many such crystals, are missing. With uranium, spin–orbit coupling could lower the edge by anything from almost nothing to about 1.2 eV, depending on which states form it. If p, d or f levels of uranium form a band edge, spin–orbit coupling mixes them, which can brighten a weak or forbidden transition, though not one that parity forbids, and can shrink the spread between polarisations. r²SCAN+rVV10 misplaces the f levels of uranium, so the transitions from or to them are unreliable.", "The remaining notes are on the crystal's structure and ground state.", "The magnetic order is undecided, since the lowest states are too close to rank with confidence.", "The magnetic order is in doubt, since the runs that ranked the orders may have filled the orbitals differently."]}, "run_times": {"this_property": ["HSE06 single point with band energies (12 atoms, 24 k-points, bands at 4 k-points, spin-polarised): 9.4 min on 16 vCPUs (AMD EPYC).", "PBEsol+U single point, 2 runs (12 atoms, 10 k-points, spin-polarised): 12 to 35 s each on 4 vCPUs (AMD EPYC).", "PBEsol+U search for the lowest filling of the orbitals (12 atoms, 10 k-points, spin-polarised, light settings): 5.0 min on 4 vCPUs (AMD EPYC).", "HSE06 single point with band energies, with its SCF unconverged, 2 runs (12 atoms, 24 k-points, bands at 4 k-points, spin-polarised): 2.2 to 5.3 min each on 16 vCPUs (AMD EPYC).", "r²SCAN+rVV10 single point with independent-particle optics, 2 runs (12 atoms, 120 k-points, spin-polarised): 5.0 min (1 k-point for the optics, 44 empty bands) and 12 min (85 empty bands) on 16 vCPUs (AMD EPYC).", "Together these used 9.5 vCPU-hours."]}}